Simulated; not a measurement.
{"formula": "BaMnP2O7", "space_group": "P-1", "property": "orbital make-up of the electronic states", "method": {"name": "r²SCAN+U (U = 1.7 eV on Mn), with Löwdin's projections of the states", "program": "our DFT code", "known_error": "In our tests on eleven compounds of Cr to Ni, VASP's U, which acts on other orbitals than our DFT code's, gave the d states 1 to 9 points more of the valence edge, in one made the lowest empty state another band's, and moved the d states' centre up by up to 0.4 eV and the anion's p down by up to 0.6 in the five where those were compared, while another choice of orbitals often changes a share by 10 to 60% of itself."}, "notes": ["Our DFT code projects the states on free atoms' orbitals, made orthogonal by Löwdin's method, and our own script averages over energy, so counts and shares are approximate.", "A shell's centre is the mean energy of the middle 80% of its filled states, over all its element's atoms, and its marks are the means around their 10% and 90% points. Its count includes its share of the bonds, so a formally empty shell has one too.", "What a shell has below the lowest energy that is counted, as in the 2s bands of N, O and F, is left out, so its count can be short.", "Energies are from the valence-band top, and states are counted down to −12 eV, or −17 for Ba 5p. A shell may have gaps between its marks, so its centre is a mean and needn't be a level. Weight in a distant band can pull a mark far out, and the centre too.", "The U lowers the filled states of the shell that it acts on and raises the empty ones, so these figures depend on its size.", "The shares of the highest filled and the lowest empty state are means over any states that are degenerate with them. Those within 0.3 eV can differ, since a flatter band nearby can outweigh that state.", "The empty d shell of Ba is projected on for the shares, and not for the counts.", "The d shell of Ba is wide enough to take in part of the neighbours' states, so its weight in the filled states can be too high.", "These states are calculated without spin–orbit coupling, which would split Ba 5p.", "The remaining notes are on the crystal's structure and ground state.", "In our tests on oxides of divalent Mn or Ni, the gap in r²SCAN with a U was mostly too narrow, by up to 1.8 eV.", "r²SCAN+U can choose the wrong magnetic order, or give one to a crystal that really has none."], "caution": "Some of these results are doubtful; see the notes after them.", "values": {"filled_shells": {"Ba 5p": {"electrons_per_atom": 6.0, "centre_eV": -11.13, "lower_mark_eV": -11.4, "upper_mark_eV": -9.6}, "Mn 3d": {"electrons_per_atom": 5.2, "centre_eV": -2.19, "lower_mark_eV": -4.8, "upper_mark_eV": -0.4}, "P 3p": {"electrons_per_atom": 1.1, "centre_eV": -6.2, "lower_mark_eV": -9.7, "upper_mark_eV": -3.2}, "O 2p": {"electrons_per_atom": 5.1, "centre_eV": -3.83, "lower_mark_eV": -7.5, "upper_mark_eV": -1.6}}, "shares_within_0.3_eV_of_the_valence_band_top_percent": {"Mn 3d": 56, "O 2p": 38, "P 3p": 1, "the rest": 5}, "shares_within_0.3_eV_of_the_conduction_band_bottom_percent": {"Mn 3d": 20, "O 2p": 3, "Ba 5d": 1, "the rest": 76}, "shares_of_the_highest_filled_state_percent": {"Mn 3d": 55, "O 2p": 39, "P 3p": 1, "the rest": 5}, "shares_of_the_lowest_empty_state_percent": {"Mn 3d": 10, "O 2p": 2, "Ba 5d": 1, "the rest": 88}}, "structure": {"cell": {"a": 5.475, "b": 7.21, "c": 7.609, "alpha": 102.42, "beta": 90.58, "gamma": 93.63}, "sites": [["Ba", "2i", 0.2224, 0.2712, 0.4342], ["Mn", "2i", 0.2057, 0.1224, 0.8971], ["P", "2i", 0.2856, 0.6766, 0.9025], ["P", "2i", 0.2871, 0.7681, 0.2929], ["O", "2i", 0.0656, 0.8899, 0.3059], ["O", "2i", 0.0944, 0.8268, 0.9013], ["O", "2i", 0.2274, 0.4945, 0.7692], ["O", "2i", 0.2667, 0.6245, 0.0988], ["O", "2i", 0.2797, 0.6483, 0.4333], ["O", "2i", 0.4577, 0.2304, 0.1074], ["O", "2i", 0.4742, 0.1089, 0.698]], "relaxed_in": "r²SCAN+U (U = 1.7 eV on Mn)", "starting_structure": "a calculated one from the Materials Project"}, "ground_state": {"method": "r²SCAN+U", "program": "our DFT code", "energy_above_hull_meV_per_atom": 0, "magnetic_order": "antiferromagnetic"}, "notes_on_the_results": {"notes": ["The highest energy at which Ba 5p holds most of the states is −10.99 eV, and the next band begins 0.35 eV above that.", "The rest of the states lies in shells that aren't named, such as most elements' outer s, or in no orbital, as between the atoms. At the conduction-band bottom it is so large that the named shells are a poor description. Most metals' empty p shells aren't projected on, so their neighbours' counts and shares take in part of that weight."]}, "run_times": {"this_property": ["Our DFT code, r²SCAN+U single point with density of states, 2 runs (44 atoms, 48 k-points, 392-point k-mesh for the density of states, spin-polarised): 4.5 to 4.7 min each on 16 vCPUs (AMD EPYC).", "Of these, the runs added for the analysis of the shells (methods run: r²SCAN+U) used 75 vCPU-minutes.", "Of these, the runs added for the analysis of the band edges (methods run: r²SCAN+U) used 72 vCPU-minutes.", "A calculation may also rest on runs that weren't added for it."]}}